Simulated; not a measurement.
{"formula": "NaH3Se2O6", "space_group": "P2_1/c", "property": "electric field gradients and quadrupole couplings", "method": {"name": "r²SCAN", "program": "dft", "known_error": "In our tests on 74 crystals, 83 quadrupole couplings of various elements lay typically 10% from the measured ones, and within 25% four times in five, though small ones can be far off."}, "notes": ["The gradients are for atoms at rest. Vzz is the tensor's principal value of largest size. A coupling is the size of eQVzz/h, for the isotope's tabulated quadrupole moment Q (Stone, IAEA, INDC(NDS)-0833, 2021). A site's number counts its element's sites in the structure's order.", "Our tests had no ²H. Where water or a CH₃, NH₃ or NH₄ group turns, a measured coupling is an average, and can be far smaller.", "The remaining notes are on the crystal's structure and ground state.", "The gap in r²SCAN is typically 20 to 30% too narrow, by our tests."], "caution": "Some of these results are doubtful; see the notes after them.", "structure": {"cell": {"a": 5.804, "b": 4.853, "c": 11.564, "beta": 118.19}, "sites": [["Na", "2a", 0, 0, 0], ["H", "2b", 0.5, 0, 0], ["H", "4e", 0.2774, 0.0424, 0.6653], ["Se", "4e", 0.3274, 0.6195, 0.832], ["O", "4e", 0.1463, 0.7089, 0.1936], ["O", "4e", 0.332, 0.6741, 0.4531], ["O", "4e", 0.3519, 0.2099, 0.6415]], "relaxed_in": "r²SCAN", "starting_structure": "a calculated one from the Materials Cloud three-dimensional crystals database, as copied in the data set Massive Atomic Diversity"}, "values": {"sites": {"Na": {"Vzz_1e21_V_per_m2": 0.65, "asymmetry": 0.23, "Vzz_axis": "at 45° to its shortest bond (to O)", "isotope": "23Na", "quadrupole_coupling_size_MHz": 1.62, "highest_NQR_line_MHz": 0.819}, "H1": {"Vzz_1e21_V_per_m2": 0.51, "asymmetry": 0.66, "isotope": "2H", "quadrupole_coupling_size_MHz": 0.035, "highest_NQR_line_MHz": 0.032}, "H2": {"Vzz_1e21_V_per_m2": 2.23, "asymmetry": 0.19, "isotope": "2H", "quadrupole_coupling_size_MHz": 0.154, "highest_NQR_line_MHz": 0.123}, "Se": {"Vzz_1e21_V_per_m2": -38.5, "asymmetry": 0.31}, "O1": {"Vzz_1e21_V_per_m2": 13.6, "asymmetry": 0.14, "isotope": "17O", "quadrupole_coupling_size_MHz": 8.45, "highest_NQR_line_MHz": 2.52}, "O2": {"Vzz_1e21_V_per_m2": 14.2, "asymmetry": 0.5, "isotope": "17O", "quadrupole_coupling_size_MHz": 8.77, "highest_NQR_line_MHz": 2.52}, "O3": {"Vzz_1e21_V_per_m2": -12.8, "asymmetry": 0.94, "isotope": "17O", "quadrupole_coupling_size_MHz": 7.91, "highest_NQR_line_MHz": 2.11}}}, "ground_state": {"method": "r²SCAN", "program": "dft", "energy_above_hull_meV_per_atom": 0, "magnetic_order": "none"}, "notes_on_the_results": {"notes": ["Where the asymmetry is near 1, Vzz's sign and axis say little."]}, "run_times": {"this_property": ["r²SCAN single point with electric field gradients (24 atoms, 128 k-points): 8 s on 16 vCPUs (AMD EPYC)."]}}